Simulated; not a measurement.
{"formula": "Ca3CeTh2P6", "space_group": "C2/m", "property": "spin–orbit splittings at the band edges", "method": {"name": "r²SCAN with spin–orbit coupling", "program": "dft", "known_error": "In our tests on 11 semiconductors with no atom heavier than tellurium, r²SCAN's split-off energies were typically 5% under the measured ones (in Carrier and Wei, arXiv:cond-mat/0403409), while its gaps are usually too narrow, and its spin splittings have had only one test against measurement (Sakano et al., arXiv:1205.3005)."}, "notes": ["The bands, and so the gap, were made self-consistent with spin–orbit coupling, with no atom moved.", "The crystal has an inversion, which with time reversal keeps every level twofold, so no band's spins are split.", "Coordinates of k are in the reciprocal axes of the conventional cell.", "The remaining notes are on the crystal's structure and ground state.", "r²SCAN leaves the 4f electron of trivalent Ce at the Fermi level, which can make an insulator a metal. A partly filled 4f shell has several states in r²SCAN, and a calculation can end in one that is up to 0.1 eV per atom above the lowest."], "caution": "The crystal's structure or ground state is in some doubt; see the notes after the results.", "structure": {"cell": {"a": 7.218, "b": 12.501, "c": 7.106, "beta": 109.79}, "sites": [["Ca", "2a", 0, 0, 0], ["Ca", "4g", 0, 0.3333, 0], ["Ce", "2d", 0, 0.5, 0.5], ["Th", "4h", 0, 0.1666, 0.5], ["P", "4i", 0.2498, 0, 0.737], ["P", "8j", 0.244, 0.3353, 0.7378]], "relaxed_in": "r²SCAN+rVV10", "starting_structure": "a calculated one from the Alexandria database"}, "values": {"r²SCAN_gap_without_the_coupling_eV": 0.81, "r²SCAN_gap_with_the_coupling_eV": 0.75, "valence_top_at": "Γ", "conduction_bottom_at": "near k = (0.67, 0, −0.38)", "valence_spin_splitting_meV": 0, "valence_spin_splitting_coefficient_α_eV_Å": 0, "conduction_spin_splitting_meV": 0, "conduction_spin_splitting_coefficient_α_eV_Å": 0}, "ground_state": {"method": "r²SCAN+rVV10", "program": "dft", "energy_above_hull_meV_per_atom": 1, "magnetic_order": "none"}, "notes_on_the_results": {"notes": ["Without the coupling, the valence edge at Γ has three levels within 117 meV. With it, the second pair of levels there lies 30 meV lower than the first, and the third 128 meV lower. The closest fit to one threefold level has a split-off energy of 41 meV. That doesn't count as a value, since unrelated levels can fit so small an energy by chance.", "Without the coupling, the conduction edge isn't a threefold level that lies clear of the other bands, so it gets no split-off energy.", "The remaining notes are on the crystal's structure and ground state.", "At its size, the gap in r²SCAN+rVV10 is typically 20 to 40% too narrow, by our tests, and can be under half the real one.", "Its Ce comes out tetravalent, with no moment, which is doubtful in a compound without N, O, F or Cl: in our tests Ce was trivalent in all 30 such compounds that had a gap and a measured structure, though most of their formulas ask for that. So the real crystal, if it exists, may have moments on Ce, and then a narrower gap or none, whatever the method's usual error."]}, "run_times": {"this_property": ["r²SCAN single point, 2 runs (12 atoms): 9 s (36 k-points) and 20 s (150 k-points) on 4 vCPUs (AMD EPYC).", "r²SCAN single point with band energies, 2 runs (12 atoms, 100 k-points): 15 s (bands at 35 k-points) and 25 s (bands at 151 k-points) on 16 vCPUs (Intel Xeon).", "r²SCAN single point with band energies (12 atoms, 100 k-points, bands at 17 k-points): 14 s on 4 vCPUs (AMD EPYC).", "r²SCAN+SOC single point with band energies (12 atoms, 60 k-points, with a search for the band edges over many further k-points): 19 s on 16 vCPUs (AMD EPYC).", "Together these used 19 vCPU-minutes."]}}